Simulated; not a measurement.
{"material": "amorphous SiO₂/largely crystalline HfO₂ with an oxide layer of 75% Mo and 25% Ta", "family": "dipole layers between amorphous silica and largely crystalline hafnia", "design": {"dopant": "Ta", "codopant": "Mo", "share": 75}, "added_cations_1e14_per_cm2": {"Mo": 5.44, "Ta": 1.81}, "method": "Learned potentials made this structure. NEP89 quenched the two films, and PET-MAD relaxed them, and then, with every mass set to 25 u, melted the middle of the stack at 5000 K, held it at 3200 K for 4.5 ps, cooled it to 1400 K in 9 ps and then to 100 K, and relaxed it. r²SCAN at 500 eV (PAW, Γ point, dipole correction) then relaxed it for up to 12 steps, towards 0.12 eV/Å. Atoms tagged 0 stayed where the potentials put them, and those tagged 2 moved as one body. The undoped stacks' and crystalline oxides' values were calculated beforehand in the DFT code, with the same PAW files. A threshold shift is the vacuum step of a blank, which is the same stack with a layer of HfO₂, less this stack's.", "check_against_measurements": "This method missed its check: for six elements, differences between mean shifts were 0.32 V off, where 0.25 was allowed and predicting no change gives 0.44. That supports a large change's direction, and not its size. The other quantities are unchecked. No measured shift was compared for Mo.", "limits": "There is no silicon channel, gate metal or fixed charge, and the layer was put at the interface by hand. The potentials have no explicit long-range electrostatics. PET-MAD's energies favour large dipoles more than r²SCAN's do, so it probably exaggerates differences between layers. The slab's free faces can set its gap. The melt's height is fixed by an assumed volume for each oxide, which the added thickness mostly repeats.", "note": "This is one small glass. Its step scatters from glass to glass by 0.6 to 1.2 V, depending on the layer, so only the mean of many is a prediction. A state's shares are as the DFT code divides it among the atoms, and another division would give other shares.", "zero_of_the_shifts": "The blank only adds HfO₂ to HfO₂, which should shift nothing, yet its vacuum step lies 0.26 ± 0.05 V from that of the stack with no layer, for an unknown cause. So the zero of these shifts is unsure by about that much, and those from the blank were mostly more negative than the measured ones.", "threshold_shift_of_all_cells_V": {"mean": -0.42, "standard_error": 0.08, "cells": 127, "mean_from_the_stack_with_no_layer": -0.156}, "r2SCAN": {"vacuum_step_hafnia_less_silica_eV": -1.374, "slab_gap_eV": 2.269, "highest_filled_state_shares": {"O": 0.95, "Si": 0.0, "Hf": 0.05, "Mo": 0.0, "Ta": 0.0}, "lowest_empty_state_shares": {"O": 0.39, "Si": 0.0, "Hf": 0.04, "Mo": 0.57, "Ta": 0.0}, "threshold_shift_V": -0.522, "largest_force_left_eV_per_angstrom": 0.097, "dopants": {"Mo": {"effective_coordination_number": 4.02, "oxygen_bond_angstrom": 1.786, "share_of_its_oxygens_on_Si": 0.24, "share_of_its_oxygens_on_Hf": 0.52}, "Ta": {"effective_coordination_number": 5.5, "oxygen_bond_angstrom": 1.968, "share_of_its_oxygens_on_Si": 0.25, "share_of_its_oxygens_on_Hf": 0.67}}, "Si_O_Si_bridges": 41, "oxygens_on_one_Si": 14, "O_O_bonds": 0}, "structure_from_the_learned_potentials": {"cell_angstrom": [10.5, 10.5, 31.0], "elements": "O O O O Si Si O Si Si Si Si O O Si O O O O Si O O O Si O O O Si Si O Si Si Si Si O O O O Si O O O Si O Si O O O O Si O O O O O O Si Si O Si O O O O O Si O O O O Si O O Hf O O O O O O O O O O O O O O Hf O Hf O Hf O O Hf O O O O O Hf Hf O Hf O O O O O Hf O Hf Hf Hf O Hf O Hf O Hf O O O O O O Hf Hf Hf O Hf O O O Hf Hf Hf O O O O Hf Hf O O O O O Mo O O O Ta O O O O O O Mo O O O O Mo Mo O O Mo Mo Ta O O O O", "tags": "1110011010111111010010010010010001010111011110111000001101001110101001011121111211222112221122121211212122222221122212121212111222121121211211121111111111111111111111111111111", "positions_angstrom": [[1.154, 2.745, 10.171], [5.738, 6.787, 16.492], [9.922, 3.465, 16.413], [1.158, 9.436, 7.475], [10.282, 9.322, 8.281], [6.89, 4.527, 14.327], [4.221, 8.639, 12.67], [3.871, 9.848, 6.789], [0.73, 2.178, 11.66], [7.702, 5.45, 6.74], [3.964, 0.128, 9.671], [3.483, 7.074, 10.695], [1.52, 5.103, 11.326], [7.424, 0.218, 13.247], [6.793, 9.509, 12.395], [9.871, 2.893, 12.152], [6.388, 6.367, 6.541], [1.865, 5.159, 15.987], [8.786, 3.986, 9.133], [4.925, 8.612, 6.619], [10.189, 4.711, 9.43], [4.45, 1.598, 9.11], [5.206, 7.167, 7.302], [5.932, 7.263, 11.279], [5.641, 7.363, 8.867], [8.546, 9.056, 5.701], [2.995, 7.678, 12.153], [4.771, 2.083, 7.597], [7.656, 3.997, 6.006], [1.182, 4.372, 9.917], [1.164, 9.407, 5.863], [3.706, 4.853, 8.197], [9.131, 0.048, 6.104], [4.73, 5.085, 9.514], [3.899, 6.18, 7.261], [8.016, 3.451, 10.447], [9.299, 10.493, 7.733], [8.274, 2.986, 11.981], [1.44, 1.592, 15.021], [2.883, 0.666, 17.151], [9.624, 7.906, 7.82], [1.264, 9.895, 10.983], [1.69, 8.614, 11.877], [6.477, 1.708, 15.604], [5.113, 9.821, 10.479], [0.422, 7.996, 5.455], [2.621, 0.186, 10.557], [5.62, 5.499, 14.184], [4.957, 6.61, 10.126], [3.931, 3.467, 7.365], [6.352, 2.299, 7.465], [4.395, 0.877, 6.554], [0.125, 0.099, 5.397], [2.744, 9.601, 5.604], [8.679, 2.515, 18.493], [9.177, 2.102, 17.056], [9.46, 7.758, 6.185], [8.804, 10.081, 13.897], [7.792, 2.586, 6.811], [8.871, 6.288, 5.964], [7.679, 1.512, 12.304], [6.371, 0.626, 14.405], [7.633, 4.101, 12.955], [8.246, 1.367, 5.822], [5.532, 8.809, 11.707], [8.867, 2.793, 8.022], [0.507, 0.587, 11.793], [2.251, 5.004, 8.896], [7.91, 5.144, 8.346], [4.864, 4.262, 18.473], [3.472, 9.816, 8.377], [0.208, 9.433, 9.833], [1.266, 7.704, 16.692], [5.892, 5.576, 21.411], [1.418, 9.564, 25.6], [5.307, 9.276, 17.228], [5.432, 5.725, 18.865], [0.473, 4.8, 13.921], [8.428, 6.112, 21.92], [6.66, 6.066, 25.603], [2.982, 9.879, 21.765], [0.773, 0.968, 19.84], [1.732, 7.814, 23.783], [9.476, 9.569, 25.55], [9.472, 6.073, 25.557], [5.819, 2.493, 21.297], [3.142, 2.555, 21.889], [5.513, 0.816, 25.171], [4.263, 4.323, 23.59], [8.105, 6.07, 24.081], [5.837, 9.784, 21.786], [1.886, 9.759, 19.985], [4.263, 0.816, 23.585], [6.988, 4.318, 23.787], [7.213, 6.24, 20.086], [6.987, 0.818, 23.787], [3.064, 5.758, 21.764], [4.219, 6.076, 25.548], [3.638, 9.143, 19.044], [10.29, 7.442, 15.273], [5.517, 4.318, 25.175], [4.508, 0.661, 21.468], [6.987, 7.818, 23.789], [4.672, 4.14, 21.578], [1.736, 0.816, 23.783], [9.515, 0.818, 23.597], [9.474, 2.568, 25.552], [6.662, 9.568, 25.603], [1.733, 4.32, 23.777], [2.851, 9.566, 24.067], [4.22, 9.569, 25.54], [1.971, 2.566, 20.17], [4.615, 7.577, 18.194], [0.27, 0.816, 25.178], [9.514, 4.32, 23.598], [5.512, 7.817, 25.175], [3.223, 7.264, 16.486], [0.271, 4.317, 25.178], [8.543, 7.887, 20.067], [0.268, 7.815, 25.181], [0.405, 6.061, 21.827], [1.417, 6.063, 25.601], [8.469, 9.536, 22.013], [1.417, 2.57, 25.594], [0.39, 9.648, 21.506], [0.982, 4.518, 20.065], [9.846, 0.863, 21.491], [2.853, 6.068, 24.07], [8.103, 9.568, 24.079], [4.22, 2.568, 25.539], [9.711, 4.363, 21.548], [6.661, 2.567, 25.599], [2.918, 6.47, 19.067], [3.342, 1.037, 19.696], [8.105, 2.567, 24.077], [4.072, 5.626, 15.423], [2.852, 2.569, 24.065], [8.305, 0.75, 20.15], [8.405, 2.581, 21.868], [9.515, 7.815, 23.597], [3.754, 3.892, 19.673], [9.847, 7.877, 21.571], [7.154, 9.512, 20.411], [4.262, 7.816, 23.587], [9.61, 7.7, 12.52], [4.303, 4.394, 16.973], [7.97, 5.226, 15.364], [8.008, 1.585, 16.119], [9.149, 8.214, 14.046], [1.428, 9.37, 15.372], [5.896, 0.514, 19.48], [7.591, 7.504, 14.319], [7.403, 2.525, 20.001], [8.196, 4.318, 20.14], [5.419, 1.415, 16.775], [1.645, 3.236, 18.051], [1.148, 9.09, 18.022], [1.167, 7.747, 20.324], [0.336, 6.023, 17.878], [1.371, 0.428, 16.228], [8.198, 8.277, 16.73], [2.736, 6.514, 13.276], [3.284, 4.192, 14.2], [0.427, 2.658, 21.6], [0.787, 4.459, 17.132], [7.548, 6.716, 16.478], [7.883, 5.97, 18.032], [1.903, 2.806, 12.59], [1.92, 4.616, 13.107], [1.889, 6.071, 20.454], [4.613, 0.237, 18.057], [6.092, 3.232, 18.747], [6.3, 3.191, 15.031], [6.113, 7.968, 19.549], [10.302, 0.922, 17.092]]}, "structure_after_r2SCAN": {"cell_angstrom": [10.5, 10.5, 31.0], "elements": "O O O O Si Si O Si Si Si Si O O Si O O O O Si O O O Si O O O Si Si O Si Si Si Si O O O O Si O O O Si O Si O O O O Si O O O O O O Si Si O Si O O O O O Si O O O O Si O O Hf O O O O O O O O O O O O O O Hf O Hf O Hf O O Hf O O O O O Hf Hf O Hf O O O O O Hf O Hf Hf Hf O Hf O Hf O Hf O O O O O O Hf Hf Hf O Hf O O O Hf Hf Hf O O O O Hf Hf O O O O O Mo O O O Ta O O O O O O Mo O O O O Mo Mo O O Mo Mo Ta O O O O", "tags": "1110011010111111010010010010010001010111011110111000001101001110101001011121111211222112221122121211212122222221122212121212111222121121211211121111111111111111111111111111111", "positions_angstrom": [[1.13, 2.787, 10.233], [5.637, 7.274, 16.326], [9.828, 3.999, 16.478], [1.158, 9.436, 7.475], [10.282, 9.322, 8.281], [6.689, 4.718, 14.213], [4.225, 8.672, 12.699], [3.871, 9.848, 6.789], [0.672, 2.22, 11.707], [7.702, 5.45, 6.74], [3.947, 0.141, 9.667], [3.496, 7.081, 10.739], [1.547, 5.136, 11.354], [7.321, 0.352, 13.321], [6.722, 9.615, 12.475], [9.807, 2.924, 12.207], [6.388, 6.367, 6.541], [1.802, 5.56, 15.953], [8.786, 3.986, 9.133], [4.925, 8.612, 6.619], [10.186, 4.719, 9.446], [4.45, 1.598, 9.11], [5.206, 7.167, 7.302], [5.944, 7.328, 11.277], [5.641, 7.363, 8.867], [8.546, 9.056, 5.701], [2.997, 7.726, 12.172], [4.771, 2.083, 7.597], [7.656, 3.997, 6.006], [1.184, 4.41, 9.948], [1.164, 9.407, 5.863], [3.706, 4.853, 8.197], [9.131, 0.048, 6.104], [4.729, 5.108, 9.52], [3.899, 6.18, 7.261], [8.006, 3.476, 10.452], [9.299, 10.493, 7.733], [8.211, 3.098, 12.019], [1.244, 2.154, 15.181], [2.815, 1.222, 17.17], [9.624, 7.906, 7.82], [1.252, 9.941, 10.981], [1.717, 8.669, 11.864], [6.382, 2.028, 15.501], [5.09, 9.845, 10.491], [0.422, 7.996, 5.455], [2.598, 0.238, 10.536], [5.479, 5.774, 14.063], [4.963, 6.636, 10.139], [3.931, 3.467, 7.365], [6.352, 2.299, 7.465], [4.395, 0.877, 6.554], [0.125, 0.099, 5.397], [2.744, 9.601, 5.604], [8.389, 2.958, 18.365], [9.028, 2.616, 16.966], [9.46, 7.758, 6.185], [8.712, 10.24, 13.947], [7.792, 2.586, 6.811], [8.871, 6.288, 5.964], [7.549, 1.662, 12.395], [6.302, 0.737, 14.519], [7.596, 4.3, 12.92], [8.246, 1.367, 5.822], [5.523, 8.859, 11.728], [8.867, 2.793, 8.022], [0.494, 0.622, 11.813], [2.251, 5.004, 8.896], [7.91, 5.144, 8.346], [4.783, 4.839, 18.457], [3.472, 9.816, 8.377], [0.205, 9.47, 9.832], [1.216, 8.253, 16.685], [5.942, 6.036, 21.275], [1.404, 10.176, 25.606], [5.234, 9.793, 17.188], [5.387, 6.309, 18.77], [0.418, 4.898, 13.91], [8.407, 6.708, 21.876], [6.647, 6.677, 25.608], [2.954, 10.467, 21.76], [0.718, 1.551, 19.859], [1.719, 8.425, 23.789], [9.462, 10.18, 25.556], [9.458, 6.685, 25.563], [5.78, 3.053, 21.303], [3.115, 3.143, 21.896], [5.499, 1.428, 25.177], [4.249, 4.935, 23.596], [8.091, 6.681, 24.086], [5.799, 10.352, 21.83], [1.843, 10.34, 20.004], [4.249, 1.428, 23.591], [6.974, 4.93, 23.793], [7.208, 6.827, 19.964], [6.973, 1.429, 23.792], [3.072, 6.38, 21.775], [4.205, 6.688, 25.554], [3.571, 9.674, 19.019], [10.468, 7.757, 15.123], [5.503, 4.929, 25.18], [4.487, 1.245, 21.463], [6.973, 8.429, 23.795], [4.634, 4.713, 21.578], [1.722, 1.428, 23.789], [9.501, 1.429, 23.602], [9.461, 3.179, 25.557], [6.648, 10.179, 25.608], [1.719, 4.932, 23.783], [2.837, 10.177, 24.072], [4.206, 10.18, 25.546], [1.928, 3.153, 20.185], [4.557, 8.119, 18.133], [0.256, 1.427, 25.184], [9.5, 4.932, 23.604], [5.498, 8.428, 25.181], [3.128, 7.729, 16.469], [0.257, 4.928, 25.184], [8.515, 8.48, 20.028], [0.254, 8.426, 25.187], [0.409, 6.676, 21.884], [1.403, 6.674, 25.607], [8.44, 10.117, 22.007], [1.404, 3.181, 25.6], [0.355, 10.242, 21.521], [0.937, 5.132, 20.086], [9.801, 1.456, 21.5], [2.839, 6.679, 24.075], [8.089, 10.179, 24.085], [4.206, 3.18, 25.545], [9.709, 4.983, 21.557], [6.647, 3.179, 25.604], [2.869, 7.051, 19.084], [3.284, 1.607, 19.704], [8.091, 3.179, 24.083], [3.938, 6.035, 15.302], [2.838, 3.18, 24.07], [8.206, 1.373, 20.225], [8.375, 3.245, 21.875], [9.501, 8.426, 23.602], [3.688, 4.502, 19.683], [9.804, 8.467, 21.566], [7.078, 10.086, 20.431], [4.248, 8.428, 23.593], [9.703, 8.1, 12.432], [4.23, 4.9, 16.949], [7.617, 5.29, 15.456], [7.962, 2.184, 15.866], [9.183, 8.406, 13.993], [1.314, 9.927, 15.387], [5.782, 1.001, 19.508], [7.777, 7.364, 14.125], [7.374, 3.174, 20.006], [8.295, 4.9, 20.033], [5.451, 1.886, 16.802], [1.567, 3.774, 18.103], [1.09, 9.707, 17.975], [1.099, 8.333, 20.309], [0.303, 6.589, 17.814], [1.246, 0.934, 16.337], [8.204, 8.561, 16.263], [2.72, 6.617, 13.345], [3.215, 4.363, 14.315], [0.393, 3.254, 21.613], [0.72, 4.976, 17.143], [7.414, 7.013, 16.264], [7.821, 6.514, 17.903], [1.843, 2.834, 12.662], [1.884, 4.632, 13.154], [1.859, 6.669, 20.489], [4.54, 0.753, 18.054], [5.997, 3.826, 18.807], [5.968, 3.349, 14.697], [6.067, 8.526, 19.527], [10.116, 1.414, 17.129]]}, "run_times": ["melt and quench of 2 cells with the learned potential PET-MAD, 64 runs (175 atoms): 2,414 to 6,155 s each on 4 vCPUs (AMD EPYC, Intel Xeon).", "r²SCAN relaxation, 128 runs (175 atoms): 132 to 1,248 s each on 16 vCPUs (AMD EPYC, Intel Xeon).", "HSE06 single point, 4 runs (175 atoms): 655 to 1,782 s each on 16 vCPUs (AMD EPYC, Intel Xeon)."]}